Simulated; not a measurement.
{"formula": "IrSe2", "space_group": "P-1", "property": "refractive index and optical absorption", "method": {"name": "r²SCAN+rVV10 by independent particles, moved to HSE06's gap, without excitons, local fields, phonons or spin–orbit coupling", "program": "dft", "known_error": "In our tests on 54 crystals with direct gaps over 1.2 eV, it missed the refractive index measured below the gap by 3% on average, while Abbe numbers were about a quarter too high, and absorption near the edge was often only half the measured."}, "notes": ["Local fields would lower the index and the absorption most for light polarised perpendicular to its layers. In our tests on four layered semiconductors, that index less the one within the layers was 0.2 to 0.6 too high, so a large birefringence may be half the real one, and a small one many times too small or of the wrong sign. If p, d or f levels of Ir form a band edge, spin–orbit coupling mixes them, which can brighten a weak or forbidden transition, though not one that parity forbids, and can shrink the spread between polarisations.", "The onsets share the error of HSE06's gap. In our tests on nine compounds of Pd, Pt or Ir without moments, none an oxide, fluoride or chloride, HSE06 missed the measured gap by 0.3 eV on average, either way.", "Coordinates of k are in the reciprocal axes of the conventional cell."], "caution": "The crystal's structure or ground state is in some doubt; see the notes after the results.", "values": {"refractive_index_at_long_wavelengths": 3.75, "electronic_permittivity": 14.2, "refractive_index_at_589_nm": 4.34, "refractive_index_at_589_nm_by_polarisation": {"nearly perpendicular to the ab plane": 3.23, "at 25° from b": 4.76, "at 17° from a": 5.01}, "birefringence_at_long_wavelengths": 0.729, "birefringence_at_589_nm": 1.779, "abbe_number": null, "onset_of_direct_absorption_at_1_per_μm_eV": 1.07, "onset_above_band_gap_eV": 0.28, "onset_of_direct_absorption_at_10_per_μm_eV": 1.66, "direct_absorption_at_589_nm_per_μm": 21, "efficiency_of_an_ideal_solar_cell_0.5_μm_thick_by_direct_absorption_percent": 20.9}, "structure": {"cell": {"a": 3.709, "b": 5.935, "c": 6.179, "alpha": 97.45, "beta": 105.66, "gamma": 96.57}, "sites": [["Ir", "2i", 0.1973, 0.2207, 0.0074], ["Se", "2i", 0.2001, 0.8698, 0.7489], ["Se", "2i", 0.375, 0.6273, 0.2167]], "relaxed_in": "r²SCAN+rVV10", "starting_structure": "a calculated one from the Alexandria database"}, "ground_state": {"method": "r²SCAN+rVV10", "program": "dft", "energy_above_hull_meV_per_atom": 66, "magnetic_order": "none"}, "notes_on_the_results": {"notes": ["Every transition is moved up by 0.40 eV, which makes the least direct gap 1.05 eV, as in HSE06. The band gap in HSE06 is 0.79 eV, and without phonons nothing is absorbed between the two.", "The transition across r²SCAN+rVV10's least direct gap, at a point near k = (0.05, 0.24, −0.03), is weak: its Kane energy 2|p|²/m is 0.50 eV, as a mean over polarisations. The first transition at that point whose mean Kane energy is 1 eV or more lies 1.58 eV higher.", "Some polarisation reaches 1 per μm at 1.05 eV, and at 1.25 eV all of them do, a spread of 0.20 eV. The first polarisation lies at 55° from c and the last at 32° from a, 90° apart.", "Up to 8 eV, the mean ε₂, smoothed by 0.1 eV, has a peak of 16 at 2.9 eV.", "Light of 589 nm lies above the direct gap, so the index there is the real part of a complex one, which we haven't tested and which can change fast with the wavelength. The mean index doesn't rise from 656 nm to 486, where it is 4.39 and 4.12, so it has no Abbe number.", "The mean indices, the absorption, its onsets and the efficiency are from n and k averaged over the three principal polarisations, whose permittivities are the eigenvalues of the complex tensor. The electronic permittivity is the mean of those eigenvalues in the static limit, and so needn't be the mean index squared. At 589 nm the three polarisations have indices of 3.30, 4.75 and 4.98, and coefficients 4πk/λ of 16, 27 and 21 per μm. The principal polarisations aren't all linear here, so their indices differ from those of linear ones, which give the birefringence. The onsets that are given for single polarisations are for linear ones, which needn't be these. Where the polarisations differ much, a real film or powder can be far from their mean, depending on its grains' size and orientation.", "Sunlight (AM1.5G) offers 54.8 mA/cm² above the band gap of 0.79 eV, of which a film 500 nm thick on a mirror, with no reflection at its front, absorbs 44.8 by direct transitions. With only the radiative loss of a perfect absorber with that gap, a film's efficiency would be 20.9%.", "The remaining notes are on the crystal's structure and ground state.", "The crystal lies 66 meV per atom above another structure of this formula, a measured one (COD 9009096) in space group Pnma.", "In r²SCAN+rVV10, a gap as narrow as this crystal's is often half the real one, or less."]}, "run_times": {"this_property": ["HSE06 single point with band energies (6 atoms, 128 k-points, bands at 6 k-points): 20 s on 16 vCPUs (AMD EPYC).", "HSE06 single point (6 atoms, 128 k-points): 16 s on 16 vCPUs (AMD EPYC).", "HSE06 single point with band energies, 2 runs (6 atoms, bands at 4 k-points): 17 s (40 k-points) and 55 s (128 k-points) on 16 vCPUs (Intel Xeon).", "r²SCAN+rVV10 single point with independent-particle optics (6 atoms, 288 k-points, 72-point k-mesh for the optics, 84 bands, k·p interpolation between the k-points): 16 s on 16 vCPUs (AMD EPYC).", "r²SCAN+rVV10 single point with independent-particle optics (6 atoms, 288 k-points, 1 k-point for the optics, 20 empty bands): 10 s on 16 vCPUs (AMD EPYC).", "Together these used 36 vCPU-minutes.", "Of these, the runs added for an absorption spectrum (methods run: r²SCAN+rVV10) used 6.9 vCPU-minutes.", "A calculation may also rest on runs that weren't added for it."]}}